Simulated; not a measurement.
{"formula": "C8H11NO2S", "space_group": "P-1", "property": "spin–orbit splittings at the band edges", "method": {"name": "r²SCAN with spin–orbit coupling", "program": "dft", "known_error": "In our tests on 11 semiconductors with no atom heavier than tellurium, r²SCAN's split-off energies were typically 5% under the measured ones (in Carrier and Wei, arXiv:cond-mat/0403409), while its gaps are usually too narrow, and its spin splittings have had only one test against measurement (Sakano et al., arXiv:1205.3005)."}, "notes": ["The bands, and so the gap, were made self-consistent with spin–orbit coupling, with no atom moved.", "The crystal has an inversion, which with time reversal keeps every level twofold, so no band's spins are split.", "Coordinates of k are in the reciprocal axes of the conventional cell.", "The remaining notes are on the crystal's structure and ground state.", "In a crystal of molecules, the gap in r²SCAN+rVV10 was typically 35 to 45% narrower than by G₀W₀ in our tests."], "caution": "The crystal's structure or ground state is in some doubt; see the notes after the results.", "structure": {"cell": {"a": 5.694, "b": 9.058, "c": 8.611, "alpha": 82.34, "beta": 88.02, "gamma": 70.18}, "sites": [["C", "2i", 0.0555, 0.0671, 0.1721], ["C", "2i", 0.1116, 0.8253, 0.3499], ["C", "2i", 0.1586, 0.1663, 0.055], ["C", "2i", 0.1374, 0.1192, 0.6074], ["C", "2i", 0.2052, 0.9174, 0.2402], ["C", "2i", 0.1959, 0.8792, 0.7838], ["C", "2i", 0.2678, 0.4969, 0.7292], ["C", "2i", 0.2916, 0.9719, 0.6754], ["H", "2i", 0.0756, 0.1828, 0.9384], ["H", "2i", 0.1094, 0.5888, 0.668], ["H", "2i", 0.1235, 0.284, 0.0887], ["H", "2i", 0.2106, 0.452, 0.8427], ["H", "2i", 0.2327, 0.7104, 0.4023], ["H", "2i", 0.2134, 0.191, 0.5235], ["H", "2i", 0.3479, 0.4029, 0.6564], ["H", "2i", 0.3598, 0.111, 0.046], ["H", "2i", 0.4, 0.8741, 0.2069], ["H", "2i", 0.313, 0.6916, 0.9664], ["H", "2i", 0.4873, 0.9282, 0.6462], ["O", "2i", 0.3136, 0.5302, 0.1336], ["O", "2i", 0.4244, 0.36, 0.388], ["N", "2i", 0.3599, 0.7317, 0.8573], ["S", "2i", 0.4973, 0.5815, 0.7612]], "relaxed_in": "r²SCAN+rVV10", "starting_structure": "a measured one from the Crystallography Open Database"}, "values": {"r²SCAN_gap_without_the_coupling_eV": 4.25, "r²SCAN_gap_with_the_coupling_eV": 4.25, "valence_top_at": "zone-boundary point k = (0, 0, 0.5)", "conduction_bottom_at": "near k = (0.47, 0.08, −0.23)", "valence_spin_splitting_meV": 0, "valence_spin_splitting_coefficient_α_eV_Å": 0, "conduction_spin_splitting_meV": 0, "conduction_spin_splitting_coefficient_α_eV_Å": 0}, "ground_state": {"method": "r²SCAN+rVV10", "program": "dft", "energy_above_hull_meV_per_atom": 178, "magnetic_order": "none"}, "notes_on_the_results": {"notes": ["Without the coupling, neither edge is a threefold level that lies clear of the other bands, so no split-off energy is given.", "The remaining notes are on the crystal's structure and ground state.", "The crystal's relaxation moved far from the starting structure.", "Its volume ends 8% smaller and its cell's c ends 7% shorter than in the measured structure from which it began. The calculation leaves out thermal and zero-point expansion."]}, "run_times": {"this_property": ["r²SCAN single point, 2 runs (46 atoms): 6 s (24 k-points) and 14 s (112 k-points) on 16 vCPUs.", "r²SCAN single point with band energies, 2 runs (46 atoms, 24 k-points): 7 s (bands at 29 k-points) and 20 s (bands at 69 k-points) on 16 vCPUs (AMD EPYC).", "r²SCAN+SOC single point with band energies (46 atoms, 24 k-points, with a search for the band edges over many further k-points): 37 s on 16 vCPUs (AMD EPYC).", "Together these used 22 vCPU-minutes."]}}